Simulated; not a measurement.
{"formula": "Y2MnSn2", "space_group": "C2/m", "property": "altermagnetism and spin splitting", "method": {"name": "r²SCAN", "program": "dft", "known_error": "Its classing of a given order agreed with a second analysis for all 137 antiferromagnets in our tests, so it is as sure as the calculated order and structure."}, "notes": ["In the calculated order, spins are opposed in all of the Mn–Mn pairs at 3.74 Å and in none at 4.54 Å. The real crystal's pattern can be another.", "The values leave out spin–orbit coupling.", "The remaining notes are on the crystal's structure and ground state.", "r²SCAN can give a metal moments that are too large, or that the real one lacks, and can choose the wrong order."], "structure": {"cell": {"a": 11.392, "b": 4.541, "c": 10.831, "beta": 116.95}, "sites": [["Y", "4i", 0.0026, 0, 0.1717], ["Y", "4i", 0.1834, 0, 0.6083], ["Mn", "4i", 0.2844, 0, 0.15], ["Sn", "4i", 0.3517, 0, 0.9302], ["Sn", "4i", 0.4706, 0, 0.6175]], "relaxed_in": "r²SCAN", "starting_structure": "a calculated one from the Alexandria database"}, "values": {"is_altermagnet": false, "largest_spin_moment_within_a_sphere_μB": 3.87}, "ground_state": {"method": "r²SCAN", "program": "dft", "energy_above_hull_meV_per_atom": 0, "magnetic_order": "antiferromagnetic"}, "notes_on_the_results": {"notes": ["It isn't an altermagnet, since an inversion takes one spin's atoms to the other's, which makes the two spins' bands the same at every k-point. None of the orders that were searched is one."]}}